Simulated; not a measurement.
{"formula": "CuFe(NO)(CN)5", "space_group": "I4mm", "property": "altermagnetism and spin splitting", "method": {"name": "r²SCAN", "program": "dft", "known_error": "Its classing of a given order agreed with a second analysis for all 137 antiferromagnets in our tests, so it is as sure as the calculated order and structure."}, "notes": ["In the calculated order, spins are opposed in half of the Cu–Cu pairs at 7.08 Å and in half at 7.41 Å. The real crystal's pattern can be another.", "The remaining notes are on the crystal's structure and ground state.", "r²SCAN can choose the wrong magnetic order, or give one to a crystal that really has none."], "caution": "The crystal's structure or ground state is in some doubt; see the notes after the results.", "structure": {"cell": {"a": 7.081, "c": 10.929}, "sites": [["Cu", "2a", 0, 0, 0], ["Fe", "2a", 0, 0, 0.481], ["C", "2a", 0, 0, 0.3044], ["C", "8c", 0.1908, 0.1908, 0.4711], ["O", "2a", 0, 0, 0.7342], ["N", "2a", 0, 0, 0.1986], ["N", "2a", 0, 0, 0.6311], ["N", "8c", 0.194, 0.194, 0.9748]], "relaxed_in": "r²SCAN", "starting_structure": "a calculated one from the Materials Project"}, "values": {"is_altermagnet": false, "largest_spin_moment_within_a_sphere_μB": 0.73}, "ground_state": {"method": "r²SCAN", "program": "dft", "energy_above_hull_meV_per_atom": 553, "magnetic_order": "antiferromagnetic"}, "notes_on_the_results": {"notes": ["It isn't an altermagnet, since a translation takes one spin's atoms to the other's, which makes the two spins' bands the same at every k-point. None of the orders that were searched is one.", "The remaining notes are on the crystal's structure and ground state.", "The spins lie 7.1 Å or more apart and hardly couple, so they would be paramagnetic at all but the lowest temperatures.", "Without a U, the gap in r²SCAN of a compound with moments on an open d shell can be several times too narrow."]}}